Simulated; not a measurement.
{"formula": "CuCrP2S6", "space_group": "P2_1/c", "property": "one free layer's structure and bands, and the energy to peel it off the crystal", "method": {"name": "r²SCAN+rVV10, with HSE06 for the gap that is marked so", "program": "dft", "known_error": "Layers with moments or a Hubbard U are all but untested against measurement, and in our tests of r²SCAN+rVV10 on others its exfoliation energies lay within the wide scatter of measurements for three crystals and 35% under the one measurement for a fourth, the gaps of 11 monolayers were on average a fifth narrower than tunnelling spectra give on a substrate (which itself narrows them), and the ionisation energies of three dichalcogenides were within 0.15 eV of the usual values on a substrate, so that with the narrow gaps their affinities came out 0.4 to 0.6 eV too large, while wide-gap BN's ionisation energy was 1.5 eV too small. Those tests were all without HSE06."}, "notes": ["X lies along the layer's a, and Y along its b.", "The layer's values leave out spin–orbit coupling.", "The free layer keeps the order of spins that it has within the crystal, though the crystal as a whole is antiferromagnetic, and no other was tried.", "The layer was relaxed with about 14 Å of vacuum between its images, keeping its symmetry, and wasn't tested for distortions or unstable vibrations. Its cell is converged to about 0.3% by its stress, with any steps made between relaxations in fixed cells.", "The space group and the ground state are the bulk crystal's, as are the sizes of the errors in the later notes, though their warnings about the method hold for the layer too.", "The remaining notes are on the crystal's structure and ground state.", "A measured crystal that otherwise matches it is reported with a distortion to a lower symmetry, which the calculated one lacks.", "Without a U, the gap in r²SCAN+rVV10 of a compound with moments on an open d shell can be several times too narrow.", "r²SCAN+rVV10 can choose the wrong magnetic order, or give one to a crystal that really has none."], "caution": "Some of these results are doubtful; see the notes after them.", "values": {"exfoliation_energy_meV_per_Å2": 18.4, "exfoliation_energy_meV_per_atom": 56, "layer_band_gap_eV": 1.45, "layer_gap_is_direct": null, "layer_least_direct_gap_within_one_spin_eV": 1.48, "layer_least_direct_gap_at": "a point 0.7 of the way from Γ to X", "layer_band_gap_hse06_eV": 2.37, "layer_ionisation_energy_eV": 6.19, "layer_electron_affinity_eV": 4.74, "layer_magnetic_order": "ferromagnetic", "layer_net_moment_μB_per_formula_unit": 3.0, "layer_thickness_between_outermost_nuclei_Å": 3.34, "layer_strain_when_freed_percent": 0.0, "layer_spacing_in_the_crystal_Å": 6.44, "shortest_contact_between_layers_Å": 3.47}, "structure": {"free_layer": {"layer_group_in_its_standard_setting": "p2_111", "cell": {"a": 5.936, "b": 10.295, "gamma": 90.0}, "columns": ["element", "x", "y", "height_Å", "moment_within_its_sphere_μB"], "atoms": [["Cu", 0.2483, 0.5805, -1.274, 0.0], ["Cu", 0.7517, 0.0805, 1.274, 0.0], ["Cr", 0.2519, 0.2481, -0.022, -2.78], ["Cr", 0.7481, 0.7481, 0.022, -2.78], ["P", 0.7428, 0.4114, -1.12, -0.01], ["P", 0.2571, 0.9185, -1.047, -0.01], ["P", 0.7429, 0.4185, 1.047, -0.01], ["P", 0.2572, 0.9114, 1.12, -0.01], ["S", 0.0779, 0.3943, -1.672, 0.02], ["S", 0.6135, 0.5914, -1.657, 0.02], ["S", 0.563, 0.2537, -1.628, 0.02], ["S", 0.0584, 0.7611, -1.591, 0.02], ["S", 0.5851, 0.9049, -1.538, 0.02], ["S", 0.0985, 0.0846, -1.533, 0.02], ["S", 0.9015, 0.5846, 1.533, 0.02], ["S", 0.4149, 0.4049, 1.538, 0.02], ["S", 0.9416, 0.2611, 1.591, 0.02], ["S", 0.437, 0.7538, 1.628, 0.02], ["S", 0.3865, 0.0914, 1.657, 0.02], ["S", 0.9221, 0.8943, 1.672, 0.02]], "relaxed_in": "r²SCAN+rVV10"}, "bulk_crystal": {"cell": {"a": 5.936, "b": 10.295, "c": 13.448, "beta": 106.64}, "sites": [["Cu", "4e", 0.1789, 0.2482, 0.1393], ["Cr", "4e", 0.2514, 0.5851, 0.7492], ["P", "4e", 0.2057, 0.5858, 0.1677], ["P", "4e", 0.3115, 0.5786, 0.3359], ["S", "4e", 0.0034, 0.5604, 0.3777], ["S", "4e", 0.0225, 0.5711, 0.8745], ["S", "4e", 0.0228, 0.7477, 0.6298], ["S", "4e", 0.4667, 0.7418, 0.8802], ["S", "4e", 0.4856, 0.5807, 0.6267], ["S", "4e", 0.4903, 0.0719, 0.3695]], "relaxed_in": "r²SCAN+rVV10", "starting_structure": "a measured one from the Crystallography Open Database"}}, "ground_state": {"method": "r²SCAN+rVV10", "program": "dft", "energy_above_hull_meV_per_atom": 0, "magnetic_order": "antiferromagnetic", "kind_of_order_is_decided_in_this_method": false}, "notes_on_the_results": {"notes": ["The layer's gap comes out indirect, with its valence top at a point 0.7 of the way from Γ to X and its conduction bottom at X, but by under 0.1 eV, too little for the method to settle.", "In HSE06, by the DFT code, at the same positions and without spin–orbit coupling, the layer's gap is 2.37 eV. The crystal's gap in HSE06 is 2.31 eV.", "The shortest contact between the crystal's layers is Cu–S, which may be partly a chemical bond, unlike those in the van der Waals crystals of our tests.", "The remaining notes are on the crystal's structure and ground state.", "The crystal's relaxation began in space group Pc with 40 atoms in the primitive cell, and ended within 0.03 Å of the higher symmetry of space group P2_1/c.", "The magnetic order is undecided, since the lowest states are too close to rank with confidence.", "The gap depends on the order: in r²SCAN+rVV10 and on the same k-points, another state, with a net moment of 3.0 μB per formula unit, has a gap that is 0.08 eV narrower."]}, "run_times": {"this_property": ["r²SCAN+rVV10 single point, 14 runs (spin-polarised): from 16 s (20 atoms, 12 k-points, cell with vacuum) to 80 s (40 atoms, 36 k-points) on 16 vCPUs (AMD EPYC), summing to 12 min.", "r²SCAN+rVV10 relaxation in a fixed cell, 3 runs (20 atoms, 12 k-points, spin-polarised, cell with vacuum): from 26 s (5 steps) to 43 s (6 steps) on 16 vCPUs (AMD EPYC), summing to 1.8 min.", "r²SCAN+rVV10 single point with band energies, 2 runs (20 atoms, 12 k-points, spin-polarised, cell with vacuum): 55 s (bands at 36 k-points) and 68 s (bands at 32 k-points) on 16 vCPUs (AMD EPYC).", "HSE06 single point with band energies, 2 runs (bands at 4 k-points, spin-polarised): 2.0 min (20 atoms, 6 k-points, cell with vacuum) and 3.1 min (40 atoms, 12 k-points) on 32 vCPUs (AMD EPYC).", "Together these used 7.0 vCPU-hours."]}}